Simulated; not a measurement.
{"formula": "CaPbVCl6", "space_group": "P-31c", "property": "effective masses", "method": {"name": "r²SCAN+U+rVV10 without spin–orbit coupling or phonons, as the bare bands' conductivity masses, averaged over each edge's carriers at 300 K", "program": "The DFT code and BoltzTraP2 26.3.1"}, "notes": ["A carrier's mass is the harmonic mean over directions.", "The distance to the next band is the least at one k-point, among the states within 0.1 eV of the edge.", "Spin–orbit coupling on its heavy atoms can change the masses markedly.", "The moments are held in their order, which a real crystal may have lost at 300 K. Another order, even of nearly the same energy, can halve or double a heavy mass.", "Values are capped at 50 mₑ. A heavier mass is only rough, and the interpolation's noise can make it far too light.", "These masses can depend strongly on the U, and with the same U two codes differed by a quarter in one of our tests. Real carriers in such a crystal may hop as small polarons, which are left out.", "Coordinates of k are in the reciprocal axes of the conventional cell.", "The remaining notes are on the crystal's structure and ground state.", "In our tests on five chlorides and bromides, the gap in r²SCAN with a U was up to 1.5 eV too narrow.", "With spin–orbit coupling a gap in r²SCAN+U+rVV10 is usually too narrow, so it needn't be nearer the real one than the gap without.", "r²SCAN+U+rVV10 can choose the wrong magnetic order, or give one to a crystal that really has none."], "caution": "Some of these results are doubtful; see the notes after them.", "values": {"electron_mass_mₑ": 1.3, "electron_masses_by_direction_mₑ": {"in the ab plane": 1.6, "along c": 0.97}, "electron_density_of_states_mass_mₑ": 3.6, "effective_density_of_conduction_states_at_300_K_per_cm3": 1.7e+20, "conduction_bottom_at": "M", "distance_to_the_next_conduction_band_of_its_spin_eV": 0.19, "hole_mass_mₑ": 32, "hole_masses_by_direction_mₑ": {"in the ab plane": 22, "along c": "over 50"}, "hole_density_of_states_mass_mₑ": 25, "effective_density_of_valence_states_at_300_K_per_cm3": 3.1e+21, "valence_top_at": "near k = (0.28, 0.17, 0.25)", "distance_to_the_next_valence_band_of_its_spin_eV": 0.0}, "structure": {"cell": {"a": 6.719, "c": 12.225}, "sites": [["Ca", "2c", "1/3", "2/3", 0.25], ["Pb", "2b", 0, 0, 0], ["V", "2d", "2/3", "1/3", 0.25], ["Cl", "12i", 0.0243, 0.3701, 0.631]], "relaxed_in": "r²SCAN+U+rVV10 (U = 1 eV on V)", "starting_structure": "a calculated one from the Alexandria database"}, "ground_state": {"method": "r²SCAN+U+rVV10", "program": "dft", "energy_above_hull_meV_per_atom": 39, "magnetic_order": "antiferromagnetic", "kind_of_order_is_decided_in_this_method": false}, "notes_on_the_results": {"notes": ["Holes, whose edge lies at a point near k = (0.28, 0.17, 0.25): 21.6 mₑ in the ab plane and 500 along c, with a harmonic mean of 31.8. Their density-of-states mass, with all bands and valleys, is 25.0 mₑ. At the edge's own wavevector, the next band of its spin lies 0.07 eV lower. Among the states within 0.1 eV of the edge, that vertical distance falls to zero.", "The remaining notes are on the crystal's structure and ground state.", "The magnetic order is undecided, since the lowest states are too close to rank with confidence.", "The gap depends on the order: in r²SCAN+U+rVV10 and on the same k-points, another state, with a net moment of 3.0 μB per formula unit, has a gap that is 0.21 eV narrower."], "on_the_method": {"known_error": "We have no test on magnets or on bands as narrow as its holes', whose masses depend strongly on the functional and the U, and whose real carriers often hop as small polarons."}}, "run_times": {"this_property": ["r²SCAN+U+rVV10 single point with band energies, 6 runs (18 atoms, 108 k-points, spin-polarised): from 14 s (bands at 24 k-points) to 2.2 min (bands at 320 k-points) on 16 vCPUs, summing to 4.9 min.", "BoltzTraP2, band interpolation and Boltzmann transport (18 atoms, 14 bands, 257 irreducible k-points): 10 s on 4 vCPUs (AMD EPYC).", "Together these used 80 vCPU-minutes."]}}